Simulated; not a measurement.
{"formula": "CeLu3Ru3", "space_group": "R3m", "property": "Mössbauer parameters", "of": {"nucleus": "99Ru"}, "method": {"name": "r²SCAN", "program": "dft", "known_error": "In our tests its isomer shifts missed 11 measured ones by 0.06 mm/s on average, of a range of 1.9."}, "notes": ["The parameters are for atoms at rest. Velocities are for the γ ray of 89.4 keV. The coupling is eQVzz, for the excited level's tabulated quadrupole moment Q of +231 mb (Stone, IAEA, INDC(NDS)-0833, 2021).", "The isomer shift is against Ru metal, from the density at the nucleus by a straight line that is fitted to the measured shifts of 11 sites. Four of those are complex ions, which we calculated in salts of our own choice. We haven't compared this nucleus's calculated couplings with measured ones.", "Spin–orbit coupling is left out, which can move the gradients at and beside Ce and Lu. In our tests it moved some heavy elements' by next to nothing, and Bi's in Bi₂Se₃ by over half.", "The remaining notes are on the crystal's structure and ground state.", "r²SCAN leaves the 4f electron of trivalent Ce at the Fermi level, which can make an insulator a metal. A partly filled 4f shell has several states in r²SCAN, and a calculation can end in one that is up to 0.1 eV per atom above the lowest."], "structure": {"cell": {"a": 9.256, "c": 5.855}, "sites": [["Ce", "3a", 0, 0, 0], ["Lu", "9b", 0.1367, 0.8633, 0.4637], ["Ru", "9b", 0.157, 0.843, 0.9467]], "relaxed_in": "r²SCAN", "starting_structure": "a guess, made by putting other elements into another crystal's structure, and relaxing or resizing it with learned potentials"}, "values": {"sites": {"Ru": {"isomer_shift_mm_per_s": -0.11, "quadrupole_coupling_mm_per_s": 1.02, "Vzz_1e21_V_per_m2": 13.1, "asymmetry": 0.23, "Vzz_axis": "at 15° to its shortest bond (to Ce)"}}}, "ground_state": {"method": "r²SCAN", "program": "dft", "energy_above_hull_meV_per_atom": 0, "magnetic_order": "none"}, "notes_on_the_results": {"notes": ["By Löwdin's projections, Ru's d orbitals hold 7.47 electrons, and dxy + dx²−y² − (dxz + dyz)/2 − dz² is +0.01, with z along the axis of Vzz. These counts move charge from anions to cations, so they compare only between sites with like neighbours, and to about 0.03 electron. A positive imbalance makes Vzz more positive, but uneven p orbitals, which aren't counted, often outweigh it."]}, "run_times": {"this_property": ["r²SCAN single point with electric field gradients (7 atoms, 15×15×15 k-mesh): 2.5 min on 16 vCPUs (Intel Xeon).", "r²SCAN single point with electric field gradients (7 atoms, 11×11×11 k-mesh): 5.0 min on 4 vCPUs (Intel Xeon).", "r²SCAN single point (7 atoms, 9×9×9 k-mesh): 3.2 min on 4 vCPUs (Intel Xeon).", "Together these used 72 vCPU-minutes."]}}